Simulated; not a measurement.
{"material": "amorphous SiO₂/largely crystalline HfO₂ with an oxide layer of 75% In and 25% Ho", "family": "dipole layers between amorphous silica and largely crystalline hafnia", "design": {"dopant": "Ho", "codopant": "In", "share": 75}, "added_cations_1e14_per_cm2": {"Ho": 1.81, "In": 5.44}, "method": "Learned potentials made this structure. NEP89 quenched the two films, and PET-MAD relaxed them, and then, with every mass set to 25 u, melted the middle of the stack at 5000 K, held it at 3200 K for 4.5 ps, cooled it to 1400 K in 9 ps and then to 100 K, and relaxed it. r²SCAN in our DFT code at 500 eV (PAW, Γ point, dipole correction) then relaxed it for up to 12 steps, towards 0.12 eV/Å. Atoms tagged 0 stayed where the potentials put them, and those tagged 2 moved as one body. The undoped stacks' and crystalline oxides' values were calculated beforehand in our DFT code, with the same PAW files. A threshold shift is the vacuum step of a blank, which is the same stack with a layer of HfO₂, less this stack's. The learned potential is poor for open 4f shells, so it melted Y in place of Ho, and only the DFT relaxation tells the two apart. There Ho is trivalent, with its 4f electrons held in the core, so their levels are left out of the gap.", "check_against_measurements": "This method missed its check: for six elements, differences between mean shifts were 0.32 V off, where 0.25 was allowed and predicting no change gives 0.44. That supports a large change's direction, and not its size. The other quantities are unchecked. No measured shift was compared for Ho. No measured shift was compared for In.", "limits": "There is no silicon channel, gate metal or fixed charge, and the layer was put at the interface by hand. The potentials have no explicit long-range electrostatics. PET-MAD's energies favour large dipoles more than r²SCAN's do, so it probably exaggerates differences between layers. The slab's free faces can set its gap. The melt's height is fixed by an assumed volume for each oxide, which the added thickness mostly repeats.", "note": "This is one small glass. Its step scatters from glass to glass by 0.6 to 1.2 V, depending on the layer, so only the mean of many is a prediction. A state's shares are as our DFT code divides it among the atoms, and another division would give other shares.", "caution": "Some of these results are doubtful; see the notes after them.", "zero_of_the_shifts": "The blank only adds HfO₂ to HfO₂, which should shift nothing, yet its vacuum step lies 0.26 ± 0.05 V from that of the stack with no layer, for an unknown cause. So the zero of these shifts is unsure by about that much, and those from the blank were mostly more negative than the measured ones. This layer's mean shift is negative from the blank and positive from the stack with no layer, so the calculation doesn't show which way it moves a threshold.", "threshold_shift_of_all_cells_V": {"mean": -0.193, "standard_error": 0.067, "cells": 126, "mean_from_the_stack_with_no_layer": 0.059}, "r2SCAN": {"vacuum_step_hafnia_less_silica_eV": -0.742, "slab_gap_eV": 2.887, "highest_filled_state_shares": {"O": 0.95, "Si": 0.0, "Hf": 0.01, "In": 0.03, "Ho": 0.01}, "lowest_empty_state_shares": {"O": 0.55, "Si": 0.01, "Hf": 0.07, "In": 0.35, "Ho": 0.01}, "threshold_shift_V": 0.288, "largest_force_left_eV_per_angstrom": 0.118, "dopants": {"Ho": {"effective_coordination_number": 6.36, "oxygen_bond_angstrom": 2.326, "share_of_its_oxygens_on_Si": 0.0, "share_of_its_oxygens_on_Hf": 1.0}, "In": {"effective_coordination_number": 4.5, "oxygen_bond_angstrom": 2.114, "share_of_its_oxygens_on_Si": 0.25, "share_of_its_oxygens_on_Hf": 0.7}}, "Si_O_Si_bridges": 43, "oxygens_on_one_Si": 10, "O_O_bonds": 0}, "structure_from_the_learned_potentials": {"cell_angstrom": [10.5, 10.5, 30.0], "elements": "O O Si Si Si O O O Si O O Si O O Si O Si O Si Si O O O O O Si O Si O O O O Si O Si Si O O Si O O O O Si O O O O O O Si O O Si O O O O O O Si O Si O Si Si O O O Si Si O O O O O O O Hf O O Hf O Hf O Hf Hf O Hf O Hf Hf O O Hf O O O Hf O O O O O O Hf O O Hf O O Hf O O Hf O Hf O Hf O Hf Hf Hf O Hf O Hf O O O Hf O O O O O O O O O Hf O O Hf O O In O In O In In O Ho In O O O In O O Ho O O", "tags": "11100011100110011011101000011110000000100010011110101111001111101011100022111121112122111221121122212221122111211111211112212211121212112211111211111111111111111111", "positions_angstrom": [[5.067, 9.218, 10.725], [9.062, 0.37, 11.235], [0.888, 5.421, 11.521], [5.177, 0.056, 7.237], [10.236, 8.836, 7.623], [8.065, 0.122, 8.936], [2.104, 2.114, 13.111], [2.575, 9.329, 9.804], [5.069, 0.58, 16.469], [1.141, 4.42, 8.017], [4.697, 5.555, 6.056], [0.9, 2.26, 12.052], [4.94, 1.938, 13.522], [2.021, 5.082, 5.652], [1.091, 3.98, 6.45], [1.973, 5.745, 12.622], [5.981, 0.902, 12.905], [6.965, 6.523, 7.2], [8.917, 9.765, 10.089], [4.677, 5.348, 9.695], [1.236, 6.1, 10.038], [5.476, 10.496, 8.8], [8.092, 6.499, 9.665], [4.266, 1.364, 6.838], [8.49, 2.088, 7.207], [3.159, 6.142, 6.182], [2.283, 10.496, 5.866], [5.14, 0.272, 10.317], [0.688, 3.774, 11.447], [1.181, 1.15, 10.852], [7.619, 6.031, 12.341], [9.384, 10.019, 6.827], [2.674, 8.983, 6.38], [4.204, 9.258, 6.958], [2.622, 1.268, 6.85], [8.585, 3.684, 6.864], [8.774, 4.814, 8.044], [2.877, 6.382, 7.769], [2.336, 0.478, 9.924], [6.706, 0.15, 6.631], [2.934, 7.616, 5.498], [1.292, 8.655, 7.212], [4.203, 6.958, 9.854], [8.154, 0.487, 7.358], [1.854, 2.555, 6.272], [8.47, 8.472, 11.044], [3.254, 4.589, 9.573], [3.255, 8.385, 12.098], [5.506, 5.039, 11.05], [9.471, 7.399, 7.43], [5.946, 5.833, 12.399], [7.084, 4.106, 6.273], [6.898, 7.815, 15.04], [8.991, 0.641, 12.83], [6.172, 1.019, 11.281], [5.406, 9.891, 13.258], [10.009, 3.853, 6.017], [5.543, 4.683, 8.42], [9.247, 9.862, 13.751], [9.964, 6.223, 11.726], [8.575, 6.841, 11.175], [5.611, 7.391, 12.304], [3.699, 8.363, 10.524], [2.164, 1.002, 8.41], [4.652, 8.478, 12.99], [2.068, 5.464, 8.833], [3.76, 0.152, 15.518], [3.737, 1.052, 10.506], [9.45, 7.503, 15.064], [8.352, 6.4, 8.062], [6.032, 5.204, 6.946], [10.206, 9.215, 9.204], [9.43, 3.337, 22.857], [1.924, 10.198, 22.238], [10.086, 1.776, 20.975], [5.039, 2.234, 16.218], [4.304, 8.511, 17.154], [2.394, 6.879, 18.651], [3.366, 8.598, 22.687], [7.768, 9.082, 20.766], [4.952, 3.665, 19.654], [8.14, 9.336, 15.365], [10.008, 8.681, 24.502], [5.981, 3.77, 21.474], [1.955, 1.603, 24.163], [3.136, 1.561, 22.5], [8.994, 8.522, 19.151], [5.101, 5.74, 21.579], [3.295, 2.038, 14.651], [4.184, 3.38, 22.653], [8.741, 1.418, 22.652], [0.682, 0.064, 20.504], [0.196, 8.56, 20.39], [6.865, 4.754, 23.398], [5.97, 10.472, 21.6], [0.007, 3.48, 18.562], [9.821, 7.031, 22.616], [7.267, 7.744, 24.428], [5.992, 6.618, 23.477], [10.059, 1.876, 12.942], [9.935, 10.173, 22.362], [1.559, 3.553, 22.364], [2.035, 8.649, 24.317], [6.938, 1.932, 21.791], [1.679, 1.726, 16.312], [0.681, 6.924, 24.077], [1.778, 6.813, 22.378], [10.174, 4.614, 16.086], [6.215, 7.483, 20.536], [2.473, 5.051, 20.56], [1.947, 5.028, 24.386], [3.765, 1.999, 19.178], [0.976, 9.095, 16.414], [10.156, 6.801, 18.528], [0.524, 0.326, 17.161], [5.371, 9.358, 19.932], [8.774, 5.241, 22.618], [4.94, 6.982, 19.106], [0.721, 3.448, 20.407], [4.86, 5.267, 17.099], [1.187, 6.794, 20.271], [3.078, 5.174, 22.678], [0.566, 3.386, 24.058], [9.939, 10.441, 18.859], [8.437, 8.541, 23.023], [9.95, 1.421, 24.345], [3.651, 8.908, 18.963], [10.263, 5.21, 20.774], [7.536, 3.203, 17.523], [7.434, 10.334, 23.021], [3.804, 5.327, 18.85], [9.971, 5.212, 24.398], [2.108, 10.34, 18.899], [5.451, 8.389, 22.24], [7.499, 6.866, 22.052], [2.949, 8.213, 20.774], [3.996, 6.764, 23.738], [4.362, 0.022, 22.925], [6.449, 10.377, 16.08], [7.578, 6.979, 19.141], [6.201, 3.988, 16.299], [2.161, 1.839, 20.535], [4.61, 1.341, 20.852], [0.742, 10.271, 23.951], [8.306, 8.775, 17.31], [7.696, 4.488, 20.774], [8.1, 6.028, 14.686], [9.399, 0.866, 16.131], [8.955, 2.842, 15.925], [2.944, 3.914, 15.216], [0.249, 6.902, 16.486], [3.245, 5.725, 14.208], [7.481, 5.656, 16.763], [6.247, 7.39, 17.145], [1.438, 3.783, 16.736], [4.565, 0.541, 18.048], [4.105, 7.776, 14.352], [7.596, 3.953, 14.761], [2.865, 8.621, 15.713], [7.516, 1.138, 13.406], [2.759, 3.583, 18.314], [8.641, 4.918, 18.705], [2.128, 6.594, 15.777], [5.336, 5.21, 13.759]]}, "structure_after_r2SCAN": {"cell_angstrom": [10.5, 10.5, 30.0], "elements": "O O Si Si Si O O O Si O O Si O O Si O Si O Si Si O O O O O Si O Si O O O O Si O Si Si O O Si O O O O Si O O O O O O Si O O Si O O O O O O Si O Si O Si Si O O O Si Si O O O O O O O Hf O O Hf O Hf O Hf Hf O Hf O Hf Hf O O Hf O O O Hf O O O O O O Hf O O Hf O O Hf O O Hf O Hf O Hf O Hf Hf Hf O Hf O Hf O O O Hf O O O O O O O O O Hf O O Hf O O In O In O In In O Ho In O O O In O O Ho O O", "tags": "11100011100110011011101000011110000000100010011110101111001111101011100022111121112122111221121122212221122111211111211112212211121212112211111211111111111111111111", "positions_angstrom": [[5.086, 9.309, 10.777], [9.203, 0.48, 11.16], [0.998, 5.582, 11.524], [5.177, 0.056, 7.237], [10.236, 8.836, 7.623], [8.065, 0.122, 8.936], [2.221, 2.299, 13.142], [2.598, 9.414, 9.886], [5.432, 0.898, 16.398], [1.141, 4.42, 8.017], [4.697, 5.555, 6.056], [1.043, 2.444, 12.052], [5.121, 2.112, 13.415], [2.021, 5.082, 5.652], [1.091, 3.98, 6.45], [2.095, 5.903, 12.611], [6.133, 1.032, 12.829], [6.965, 6.523, 7.2], [8.957, 9.826, 10.085], [4.701, 5.404, 9.7], [1.279, 6.201, 10.005], [5.476, 10.496, 8.8], [8.172, 6.562, 9.665], [4.266, 1.364, 6.838], [8.49, 2.088, 7.207], [3.159, 6.142, 6.182], [2.283, 10.496, 5.866], [5.199, 0.35, 10.306], [0.824, 3.941, 11.427], [1.294, 1.302, 10.88], [7.753, 6.114, 12.307], [9.384, 10.019, 6.827], [2.674, 8.983, 6.38], [4.204, 9.258, 6.958], [2.622, 1.268, 6.85], [8.585, 3.684, 6.864], [8.774, 4.814, 8.044], [2.877, 6.382, 7.769], [2.395, 0.569, 9.944], [6.706, 0.15, 6.631], [2.934, 7.616, 5.498], [1.292, 8.655, 7.212], [4.233, 7.03, 9.845], [8.154, 0.487, 7.358], [1.854, 2.555, 6.272], [8.493, 8.568, 11.06], [3.272, 4.641, 9.609], [3.37, 8.401, 12.144], [5.579, 5.139, 11.036], [9.471, 7.399, 7.43], [6.091, 5.933, 12.366], [7.084, 4.106, 6.273], [7.245, 8.088, 14.998], [9.165, 0.815, 12.741], [6.284, 1.101, 11.197], [5.548, 10.04, 13.204], [10.009, 3.853, 6.017], [5.543, 4.683, 8.42], [9.559, 10.088, 13.673], [10.077, 6.391, 11.74], [8.67, 6.943, 11.159], [5.782, 7.498, 12.238], [3.727, 8.42, 10.551], [2.164, 1.002, 8.41], [4.841, 8.61, 12.912], [2.068, 5.464, 8.833], [4.091, 0.441, 15.514], [3.813, 1.152, 10.475], [9.811, 7.765, 14.946], [8.352, 6.4, 8.062], [6.032, 5.204, 6.946], [10.206, 9.215, 9.204], [9.981, 3.698, 22.789], [2.475, 10.559, 22.17], [10.627, 2.122, 20.903], [5.404, 2.547, 16.123], [4.772, 8.811, 17.102], [2.861, 7.249, 18.603], [3.918, 8.959, 22.619], [8.292, 9.429, 20.695], [5.444, 4.067, 19.582], [8.464, 9.629, 15.306], [10.56, 9.042, 24.434], [6.515, 4.115, 21.391], [2.506, 1.964, 24.095], [3.687, 1.922, 22.432], [9.473, 8.846, 19.08], [5.651, 6.102, 21.538], [3.527, 2.287, 14.607], [4.735, 3.741, 22.585], [9.292, 1.779, 22.585], [1.199, 0.391, 20.433], [0.685, 8.892, 20.319], [7.416, 5.115, 23.33], [6.524, 10.826, 21.523], [0.47, 3.902, 18.537], [10.372, 7.392, 22.548], [7.818, 8.105, 24.36], [6.543, 6.979, 23.409], [10.152, 2.106, 12.864], [10.486, 10.534, 22.294], [2.11, 3.914, 22.296], [2.587, 9.01, 24.249], [7.491, 2.297, 21.719], [2.023, 2.037, 16.289], [1.232, 7.285, 24.009], [2.329, 7.174, 22.31], [10.524, 4.868, 16.008], [6.716, 7.808, 20.475], [2.998, 5.416, 20.49], [2.498, 5.389, 24.318], [4.29, 2.386, 19.121], [1.348, 9.37, 16.347], [10.597, 7.098, 18.477], [0.889, 0.607, 17.076], [5.91, 9.699, 19.854], [9.326, 5.602, 22.55], [5.418, 7.301, 19.064], [1.232, 3.801, 20.368], [5.31, 5.628, 17.003], [1.682, 7.139, 20.236], [3.629, 5.535, 22.61], [1.118, 3.747, 23.99], [10.391, 10.777, 18.816], [8.988, 8.902, 22.955], [10.502, 1.782, 24.277], [4.165, 9.286, 18.913], [10.8, 5.561, 20.77], [7.937, 3.49, 17.426], [7.985, 10.695, 22.953], [4.24, 5.695, 18.746], [10.522, 5.573, 24.33], [2.567, 10.64, 18.836], [6.002, 8.75, 22.172], [8.047, 7.229, 21.978], [3.486, 8.589, 20.715], [4.548, 7.125, 23.67], [4.914, 0.383, 22.857], [6.808, 10.701, 15.984], [8.044, 7.315, 19.044], [6.587, 4.278, 16.211], [2.701, 2.203, 20.463], [5.172, 1.715, 20.771], [1.294, 10.632, 23.883], [8.777, 9.09, 17.222], [8.207, 4.845, 20.654], [8.448, 6.307, 14.583], [9.775, 1.145, 16.038], [9.331, 3.123, 15.798], [3.23, 4.162, 15.145], [0.562, 7.215, 16.416], [3.446, 5.974, 14.153], [7.918, 5.938, 16.685], [6.689, 7.641, 17.119], [1.808, 4.114, 16.73], [5.009, 0.869, 17.999], [4.397, 7.949, 14.333], [7.941, 4.23, 14.654], [3.264, 8.848, 15.748], [7.673, 1.234, 13.312], [3.228, 3.916, 18.238], [9.076, 5.228, 18.591], [2.467, 6.808, 15.826], [5.509, 5.349, 13.743]]}, "notes_on_the_results": {"known_limit": "Where our DFT code holds a lanthanide's 4f shell in the core, it uses pslibrary's PAW files with an added f projector. That projector was set by agreement with VASP, so a repeat in VASP isn't wholly independent. "}, "run_times": ["melt and quench of 2 cells with the learned potential PET-MAD, 64 runs (164 atoms): 1,989 to 6,169 s each on 4 vCPUs (AMD EPYC, Intel Xeon).", "r²SCAN relaxation in our DFT code, 128 runs (164 atoms): 141 to 1,187 s each on 16 vCPUs (AMD EPYC, Intel Xeon).", "HSE06 single point in our DFT code, 4 runs (164 atoms): 423 to 1,317 s each on 16 vCPUs (AMD EPYC, Intel Xeon)."]}